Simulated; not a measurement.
{"formula": "SnHPO4", "space_group": "P2_1/c", "property": "point defect", "of": {"defect": "H vacancy"}, "method": {"name": "HSE06 supercell at one k-point, with the atoms held where r²SCAN+rVV10 left them after a search in PBEsol, and corrected for its size", "program": "VASP 6.6.1, with our DFT code for the band gap and the permittivities, and pydefect 0.10.1 for the correction", "known_error": "This sort of defect wasn't checked systematically, but donors' levels deeper than 0.1 eV were 0.3 eV from measured ones on average, and anion vacancies' 0.5 eV; it binds localised holes less deeply than our study in r²SCAN, by up to 2 eV in the widest gaps."}, "notes": ["Charges from +1 to −3 were calculated, in a supercell of 112 atoms whose images lie 10.1 Å apart. There, at one mean-value k-point, away from Γ, VASP relaxed seven defect structures with PBEsol, and then, with r²SCAN+rVV10, the best at each charge that the defect held. A relaxation stops, often at its first step in the second functional, once it is predicted to gain under 4 meV more in the first or 8 meV in the second, and that gain is counted. One that runs out of steps may have up to 50 meV left. The size correction (after Kumagai and Oba) uses a static permittivity of 10 to 44 by axis.", "The study in r²SCAN has these doubts, which the hybrid hasn't tested. A second hole may bond the O that has lost its H to a neighbouring anion, and the search began from few such forms, if any. In our runs in r²SCAN, over fifteen H vacancies on O or N relaxed to such a bond, and most of those were positive up to 1 or 2 eV above the valence-band top. So here a stable positive charge may be missing, or its level too low.", "The remaining notes are on the crystal's structure and ground state.", "The gap in r²SCAN+rVV10 is typically 20 to 30% too narrow, by our tests."], "caution": "Some of these results are doubtful; see the notes after them.", "values": {"host_band_gap_eV": 4.45, "stable_charges": [0, -1], "further_charges_may_be_stable": true, "transition_levels": [{"charges": "0/-1", "above_valence_band_eV": null, "below_conduction_band_eV": null}]}, "structure": {"cell": {"a": 4.595, "b": 13.431, "c": 5.753, "beta": 98.37}, "sites": [["Sn", "4e", 0.0609, 0.1552, 0.119], ["H", "4e", 0.4118, 0.0131, 0.7093], ["P", "4e", 0.4184, 0.6506, 0.9251], ["O", "4e", 0.186, 0.7183, 0.7864], ["O", "4e", 0.3127, 0.2135, 0.4658], ["O", "4e", 0.3039, 0.59, 0.1151], ["O", "4e", 0.4878, 0.0805, 0.7699]], "relaxed_in": "r²SCAN+rVV10", "starting_structure": "a measured one from the Crystallography Open Database"}, "ground_state": {"method": "r²SCAN+rVV10", "program": "our DFT code", "energy_above_hull_meV_per_atom": 0, "magnetic_order": "none"}, "notes_on_the_results": {"notes": ["VASP then ran HSE06 on two of the defect's structures and on the perfect cell, with the atoms held. Those are the states that were stable in r²SCAN or might become so, and the hybrid hasn't tested any other charge. The valence-band top is the perfect cell's highest level, moved by r²SCAN's step from its k-point to the true top, and the gap of 4.5 eV is HSE06's by our DFT code. These values leave out spin–orbit coupling, which narrows the ground state's gap by 0.03 eV.", "As the Fermi level rises through the gap, the defect's charge goes from 0 to −1. (0/−1) isn't settled: at a charge of 0, the study in r²SCAN, with self-interaction taken out, traps its hole, and the hybrid binds it less than that study does, and by under 0.6 eV if at all, on a structure from that study. It isn't known whether the defect can turn positive.", "Counting from the valence-band top, the study from r²SCAN+rVV10's energies, in the same gap, has (0/−1) at 1.16 eV. That study's energy at a charge of 0 isn't plain r²SCAN's, whose self-interaction tends to spread a carrier. The trapped hole's energy is taken from its orbital, as calculated in the same structure without that carrier.", "At a charge of −1, its nearest O (at first 1.01 Å away) moves about 0.35 Å outwards, and one O and one Sn have formed a bond of 2.45 Å.", "With self-interaction taken out, the study in r²SCAN traps a hole 1.16 eV from the valence-band top, at a charge of 0. Methods can differ by half an eV or more on such a carrier, even on one structure.", "These further numbers aren't settled. A state at a charge of 0 isn't counted, since a carrier is bound less than in r²SCAN with its self-interaction taken out. If it is counted, then by HSE06's own states, at 0 and −1, (0/−1) lies 0.55 eV above the valence-band top.", "No starting structure put a second hole into the first one's distortion, so a state with two may lie lower than any here, which would deepen its level or add one.", "HSE06 often makes so wide a gap too narrow, by a few tenths of an eV or, in the widest, by over 2 eV, so levels may lie further from one edge or both than is given, and one just inside the true gap may be missed."]}, "run_times": {"this_property": ["Our DFT code, r²SCAN single point (28 atoms, 30 k-points): 19 s on 4 vCPUs (AMD EPYC).", "Our DFT code, r²SCAN single point (28 atoms, 112 k-points): 16 s on 16 vCPUs (AMD EPYC).", "Our DFT code, r²SCAN single point with band energies, 2 runs (28 atoms, 30 k-points): 16 s (bands at 72 k-points) and 17 s (bands at 17 k-points) on 16 vCPUs.", "Our DFT code, HSE06 single point (28 atoms, 16 k-points): 72 s on 16 vCPUs (AMD EPYC).", "Our DFT code, r²SCAN single point with band energies (28 atoms, 72 k-points, bands at 4 k-points): 16 s on 16 vCPUs (AMD EPYC).", "Our DFT code, r²SCAN DFPT Γ-point phonons, permittivity and Born charges with their ground state (28 atoms, 30 k-points, further k-points of its own for the field's response): 73 s on 16 vCPUs (AMD EPYC).", "pydefect, finite-size charge corrections, 20 runs: 2 to 7 s each on 4 vCPUs, summing to 75 s.", "Its runs, timed or not, include those on the perfect crystal, and the semilocal search for the defect's structures."]}}